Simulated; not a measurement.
{"formula": "As2S3", "space_group": "P2_1/c", "property": "relaxed structure and formation energy", "method": {"name": "r²SCAN+rVV10", "program": "dft", "known_error": "On layered crystals in our tests, it missed measured formation enthalpies by 0.08 eV per atom and volumes by 1.9% on average. Its competing phases and elements may have used one too. Put on one zero, their energies agreed within 0.13 meV per atom in nine of ten, but about one magnetic run in fifty ended in another state."}, "notes": ["The hull is built from a list of measured and predicted phases of these elements, in the same method. Most of those were relaxed by a learned potential and then loosely by DFT, which in a few left the potential's cell as it was.", "A label such as As1 counts that element's sites, in the structure's order.", "The formation energy is relative to grey As and orthorhombic S₈.", "The gap in r²SCAN+rVV10 is typically 20 to 30% too narrow, by our tests."], "structure": {"cell": {"a": 4.28, "b": 9.634, "c": 12.196, "beta": 110.07}, "sites": [["As", "4e", 0.0992, 0.3075, 0.2342], ["As", "4e", 0.3762, 0.179, 0.0129], ["S", "4e", 0.0569, 0.7061, 0.1224], ["S", "4e", 0.1672, 0.1028, 0.1517], ["S", "4e", 0.3865, 0.6222, 0.9007]], "relaxed_in": "r²SCAN+rVV10", "before_relaxation": {"source": "a measured one from the Crystallography Open Database", "space_group": "P2_1/c", "cell": {"a": 4.256, "b": 9.577, "c": 12.191, "beta": 109.75}, "sites": [["As", "4e", 0.098, 0.3083, 0.2353], ["As", "4e", 0.374, 0.1788, 0.0132], ["S", "4e", 0.0634, 0.7065, 0.1223], ["S", "4e", 0.1627, 0.1028, 0.1526], ["S", "4e", 0.3934, 0.6213, 0.9015]]}}, "values": {"formation_energy_eV_per_atom": -0.172, "energy_above_hull_meV_per_atom": 0, "cohesive_energy_eV_per_atom": 3.24, "band_gap_eV": 2.08, "gap_is_direct": false, "least_direct_gap_eV": 2.35, "density_g_per_cm3": 3.46, "volume_Å3_per_atom": 23.62, "magnetic_order": "none", "dimensions_of_bonding": 2, "is_polar": false, "nearest_neighbours_Å": {"As–S": 2.25}, "neighbours": {"As1": "3 S (1 at 2.27, 1 at 2.28 and 1 at 2.29 Å) [AsS₃ trigonal pyramid]", "As2": "3 S (1 at 2.25, 1 at 2.29 and 1 at 2.30 Å) [AsS₃ trigonal pyramid]", "S1": "2 As at 2.29 and 2.30 Å (88° apart)", "S2": "2 As at 2.28 and 2.29 Å (101° apart)", "S3": "2 As at 2.25 and 2.27 Å (104° apart)"}, "lowest_mixture_of_other_formulas": [{"formula": "As4S5", "space_group": "P2_1/m", "share_of_atoms": 0.6, "formation_energy_eV_per_atom": -0.159, "structure_is_from": "the Materials Project"}, {"formula": "AsS2", "space_group": "P2_1", "share_of_atoms": 0.4, "formation_energy_eV_per_atom": -0.125, "structure_is_from": "the Materials Project"}], "energy_above_that_mixture_meV_per_atom": -27}, "measured": ["Measured at an unlisted temperature: a = 4.256 Å, b = 9.577 Å, c = 12.191 Å and β = 109.75° (Mullen and Nowacki, Zeitschrift für Kristallographie 136, 48, 1972; COD 9008211). The relaxed volume is 1.0% larger. In the measured cell, the relaxed fractional coordinates put every atom within 0.03 Å of its measured place.", "The measured enthalpy of formation is −0.19 eV per atom, with the value derived for the crystal, at 298 K, by fluorine combustion calorimetry, taken here to be of the form with space group P2_1/c (assessed by Mah, Bureau of Mines Report of Investigations 8671, 1982).", "The measured band gap is 2.7 eV, an indirect gap, at an unstated temperature, taken here to be of the form with space group P2_1/c (quoted by Cuenca-Gotor et al., arXiv:1907.11227, 2019).", "The measured slope of the gap with pressure is −140 meV/GPa, from the optical gap (quoted by Cuenca-Gotor et al., arXiv:1907.11227, 2019).", "The measured bulk modulus is 13.3 GPa, at room temperature, by x-ray diffraction under pressure, on a powder (Cuenca-Gotor et al., arXiv:1907.11227, 2019).", "The measured slope of the bulk modulus with pressure is 8.9, at room temperature, by x-ray diffraction under pressure, on a powder (Cuenca-Gotor et al., arXiv:1907.11227, 2019).", "The measured melting point is 585 K (quoted by Seko et al., arXiv:1310.1546, 2013).", "The measured heat capacity is 23.26 J/(K·mol of atoms), at 298 K (quoted by the CRC Handbook of Chemistry and Physics, 2000).", "The measured standard entropy is 32.72 J/(K·mol of atoms), at 298 K (quoted by the CRC Handbook of Chemistry and Physics, 2000).", "The measured refractive index is 2.4, for light polarised along b, for 671 nm light (quoted by the Handbook of Mineralogy). In this crystal's measurements, a, b and c should be those of about 4.26, 9.58 and 12.19 Å. They haven't been renamed to suit the calculated cell, which may name its axes otherwise, as may the papers.", "The measured highest quadrupole resonance of its As atoms is 71.94 MHz, the higher of two lines of ⁷⁵As, at room temperature, by spin-echo nuclear quadrupole resonance, on a coarse powder (Lehmann-Horn et al., Geophysical Research Letters, 2014).", "A measured enthalpy of formation is usually for about 298 K, and from the elements in their standard states. It includes zero-point motion and the heat that the compound and its elements take up from 0 K, which a calculated formation energy leaves out.", "A measured gap includes the effects of vibrations and of spin–orbit coupling, which usually narrow it, and an optical one is lower again by the exciton's binding. Where the gap is indirect, a value that isn't said to be direct or indirect may be the lowest direct gap.", "Measured: band gap 2.5 eV (monoclinic).", "Measured: band gap 2.6 eV (orpiment, approximate).", "Measured on As2S3 (phase not stated): cohesive energy 3.32 eV per atom (heats of formation).", "Measured: density 3.43 g/cm³ (monoclinic).", "Measured: density 3.46 g/cm³ (orpiment, monoclinic).", "Measured: formation enthalpy -85.8 kJ/mol (α, orpiment, 298.15 K).", "Measured: formation enthalpy -22.156 kcal/mol (orpiment, 298 K).", "Measured on As2S3 (phase not stated): smallest direct gap 2.9 eV (single crystal, optical absorption and reflectivity).", "Measured on As2S3 (phase not stated): smallest direct gap 2.8 eV (single crystal, absorption).", "Measured: volume 23.14 Å³/atom (diffraction).", "Measured: volume 23.38 Å³/atom (diffraction)."], "notes_on_the_results": {"notes": ["DFT reaches this structure both by itself and after a learned potential has taken the relaxation's first steps. No distortion of lower symmetry was looked for, except any that an order of spins or orbitals brings, so the crystal may be unstable against one.", "Through its 3 S, each As shares corners with 3 As (As–S–As 88 to 104°).", "The strongest bonds, judged by their lengths, form layers, and the shortest contact between those is S–S at 3.28 Å.", "Another structure of this formula, a measured one (COD 9015549) in space group P-1, lies 6 meV per atom above the crystal.", "No moments survive from a start with parallel spins.", "The band gap is indirect, from the zone-boundary point k = (0.5, 0, 0) to a point near k = (0.07, 0.29, −0.31). The least direct gap lies at Γ. Here k is in the reciprocal axes of the conventional cell."]}, "run_times": {"relaxation_and_ground_state": ["r²SCAN+rVV10 single point, 2 runs (20 atoms, 20 k-points, spin-polarised): 8 to 9 s each on 16 vCPUs (AMD EPYC).", "r²SCAN+rVV10 relaxation, 4 runs (20 atoms): from 6 s (84 k-points, 2 steps) to 18 s (20 k-points, 10 steps) on 16 vCPUs (AMD EPYC), summing to 44 s.", "r²SCAN+rVV10 single point with band energies, 3 runs (20 atoms, 20 k-points): from 9 s (bands at 37 k-points) to 14 s (bands at 72 k-points) on 16 vCPUs (AMD EPYC), summing to 34 s.", "Together these used 25 vCPU-minutes."]}}